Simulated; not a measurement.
{"formula": "V5FeIr4", "space_group": "P4/mmm", "property": "Bader charges", "method": {"name": "r²SCAN, with Bader's analysis of the density", "program": "our DFT code", "known_error": "In our tests on over 100 crystals, our DFT code's and VASP's mean charges of an element differed by 0.01 e in the median, and by about 0.3 e at most, in perchlorates, where our DFT code's match a calculation with all the electrons."}, "notes": ["Sites are numbered by element in the order of the structure's list, and are given only where an element's atoms differ by 0.05 e or more.", "A Bader charge is not an oxidation state: in a salt it's usually smaller, and in an alloy it also counts how the atoms share the space.", "Our own script averages the atoms' charges, and gives any maximum of the density on a bond between two like atoms of a non-metal or metalloid to those atoms.", "Electrons between the atoms, as in an electride, count as an atom's unless the density has a maximum there.", "The values leave out spin–orbit coupling.", "The remaining notes are on the crystal's structure and ground state.", "r²SCAN puts the magnetic metals Cr, Fe and Co too low in energy beside many of their compounds, so one that has been made can seem unstable, most of all where that element is among its competing phases.", "r²SCAN can give a metal moments that are too large, or that the real one lacks, and can choose the wrong order."], "caution": "The crystal's structure or ground state is in some doubt; see the notes after the results.", "structure": {"cell": {"a": 2.771, "c": 17.418}, "sites": [["V", "1a", 0, 0, 0], ["V", "2g", 0, 0, 0.2069], ["V", "2g", 0, 0, 0.4118], ["Fe", "1d", 0.5, 0.5, 0.5], ["Ir", "2h", 0.5, 0.5, 0.1021], ["Ir", "2h", 0.5, 0.5, 0.3123]], "relaxed_in": "r²SCAN", "starting_structure": "a calculated one from the Alexandria database"}, "values": {"mean_charges_e": {"V": 1.12, "Fe": -0.73, "Ir": -1.22}, "charges_of_unlike_sites_e": {"V1": 1.24, "V2": 1.18, "V3": 1.0}, "mean_basin_volumes_Å3": {"V": 9.3, "Fe": 13.4, "Ir": 18.4}}, "ground_state": {"method": "r²SCAN", "program": "our DFT code", "energy_above_hull_meV_per_atom": 107, "magnetic_order": "ferrimagnetic", "kind_of_order_is_decided_in_this_method": false}, "notes_on_the_results": {"notes": ["The remaining notes are on the crystal's structure and ground state.", "The magnetic order is undecided, since the lowest states are too close to rank with confidence."]}, "run_times": {"this_property": ["Our DFT code, r²SCAN single point with Bader charges (10 atoms, 676 k-points, spin-polarised): 70 s on 4 vCPUs (AMD EPYC)."]}}